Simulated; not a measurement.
{"material": "amorphous SiO₂/largely crystalline HfO₂ with an oxide layer of 50% Ca and 50% Dy", "family": "dipole layers between amorphous silica and largely crystalline hafnia", "design": {"dopant": "Ca", "codopant": "Dy", "share": 50}, "added_cations_1e14_per_cm2": {"Ca": 3.63, "Dy": 3.63}, "method": "Learned potentials made this structure. NEP89 quenched the two films, and PET-MAD relaxed them, and then, with every mass set to 25 u, melted the middle of the stack at 5000 K, held it at 3200 K for 4.5 ps, cooled it to 1400 K in 9 ps and then to 100 K, and relaxed it. r²SCAN in our DFT code at 500 eV (PAW, Γ point, dipole correction) then relaxed it for up to 12 steps, towards 0.12 eV/Å. Atoms tagged 0 stayed where the potentials put them, and those tagged 2 moved as one body. The undoped stacks' and crystalline oxides' values were calculated beforehand in our DFT code, with the same PAW files. A threshold shift is the vacuum step of a blank, which is the same stack with a layer of HfO₂, less this stack's. The learned potential is poor for open 4f shells, so it melted Y in place of Dy, and only the DFT relaxation tells the two apart. There Dy is trivalent, with its 4f electrons held in the core, so their levels are left out of the gap.", "check_against_measurements": "This method missed its check: for six elements, differences between mean shifts were 0.32 V off, where 0.25 was allowed and predicting no change gives 0.44. That supports a large change's direction, and not its size. The other quantities are unchecked. No measured shift was compared for Ca. Measured with Dy alone, in other stacks: about −0.25 V from a 1 nm cap, of which an unknown share reached the interface (Van Elshocht et al., Journal of Vacuum Science and Technology B 27, 209, 2009).", "limits": "There is no silicon channel, gate metal or fixed charge, and the layer was put at the interface by hand. The potentials have no explicit long-range electrostatics. PET-MAD's energies favour large dipoles more than r²SCAN's do, so it probably exaggerates differences between layers. The slab's free faces can set its gap. The melt's height is fixed by an assumed volume for each oxide, which the added thickness mostly repeats.", "note": "This is one small glass. Its step scatters from glass to glass by 0.6 to 1.2 V, depending on the layer, so only the mean of many is a prediction. A state's shares are as our DFT code divides it among the atoms, and another division would give other shares.", "caution": "Some of these results are doubtful; see the notes after them.", "zero_of_the_shifts": "The blank only adds HfO₂ to HfO₂, which should shift nothing, yet its vacuum step lies 0.26 ± 0.05 V from that of the stack with no layer, for an unknown cause. So the zero of these shifts is unsure by about that much, and those from the blank were mostly more negative than the measured ones.", "threshold_shift_of_all_cells_V": {"mean": -0.68, "standard_error": 0.082, "cells": 128, "mean_from_the_stack_with_no_layer": -0.415}, "r2SCAN": {"vacuum_step_hafnia_less_silica_eV": -1.699, "slab_gap_eV": 3.872, "highest_filled_state_shares": {"Si": 0.04, "O": 0.94, "Hf": 0.0, "Ca": 0.01, "Dy": 0.01}, "lowest_empty_state_shares": {"Si": 0.0, "O": 0.4, "Hf": 0.6, "Ca": 0.0, "Dy": 0.0}, "threshold_shift_V": -0.323, "largest_force_left_eV_per_angstrom": 0.109, "dopants": {"Ca": {"effective_coordination_number": 4.49, "oxygen_bond_angstrom": 2.343, "share_of_its_oxygens_on_Si": 0.68, "share_of_its_oxygens_on_Hf": 0.42}, "Dy": {"effective_coordination_number": 4.83, "oxygen_bond_angstrom": 2.27, "share_of_its_oxygens_on_Si": 0.73, "share_of_its_oxygens_on_Hf": 0.32}}, "Si_O_Si_bridges": 39, "oxygens_on_one_Si": 18, "O_O_bonds": 0}, "structure_from_the_learned_potentials": {"cell_angstrom": [10.5, 10.5, 29.0], "elements": "Si O O Si O O Si O O O O O O O O O O O Si Si O Si O O O O Si Si O O Si O O Si Si O Si O Si Si O O O O Si Si O O O O O O O Si Si O O O Si Si Si O O Si O O O Si O O O Si O Hf Hf O Hf O O O Hf O O Hf O O O O O O Hf Hf Hf O O O O Hf O Hf Hf O O Hf Hf O O Hf O Hf Hf O Hf O Hf O Hf O O O O O Hf O O Hf O O O Hf O O O O O O O O O O O Hf O Hf O Ca Dy Dy O Ca O Dy Ca O O O O Dy Ca O O O", "tags": "110110010111001001101111011001000100010100000111100100100011011010001010111222122112212221121211222211121221122221121111221122121121211221221112111111111111111111", "positions_angstrom": [[4.172, 0.69, 11.397], [3.255, 6.501, 9.992], [6.627, 9.704, 5.463], [1.388, 0.723, 11.806], [8.135, 6.113, 12.132], [6.718, 4.893, 7.657], [4.509, 2.993, 8.37], [5.87, 2.977, 9.268], [7.6, 8.615, 7.755], [5.488, 0.384, 12.235], [5.526, 5.609, 11.61], [7.104, 10.179, 9.914], [5.556, 5.339, 5.32], [1.045, 4.351, 5.981], [4.152, 10.174, 10.07], [8.348, 3.036, 8.32], [1.243, 9.675, 5.594], [7.609, 4.823, 10.127], [2.409, 7.527, 11.038], [0.204, 8.68, 6.37], [1.2, 6.606, 11.748], [6.322, 0.016, 13.601], [2.182, 2.589, 15.084], [1.495, 8.537, 10.159], [4.457, 6.346, 7.439], [5.619, 9.111, 14.116], [1.275, 6.467, 13.392], [7.862, 9.688, 6.54], [9.864, 2.401, 6.283], [1.509, 3.935, 10.689], [4.021, 10.445, 8.48], [7.293, 3.114, 5.872], [2.915, 6.08, 5.347], [0.808, 2.685, 9.925], [3.371, 5.82, 8.502], [4.822, 3.277, 6.791], [7.117, 3.914, 8.901], [0.105, 10.3, 12.052], [1.555, 5.878, 6.236], [6.916, 6.066, 10.998], [3.652, 4.265, 8.92], [3.831, 10.454, 5.359], [1.917, 5.953, 7.817], [3.85, 1.557, 8.569], [6.113, 4.17, 6.318], [0.837, 2.144, 14.291], [6.999, 7.425, 10.1], [8.03, 5.42, 14.781], [3.363, 7.95, 12.23], [1.891, 1.73, 6.212], [5.171, 9.845, 7.498], [1.514, 1.233, 10.263], [8.015, 0.734, 7.028], [0.844, 2.901, 6.717], [8.667, 6.405, 13.645], [9.223, 9.119, 5.862], [2.683, 10.059, 7.644], [0.941, 3.118, 8.33], [0.075, 8.162, 9.381], [7.644, 8.772, 9.403], [2.395, 0.167, 6.157], [10.159, 6.651, 9.358], [10.233, 5.83, 13.666], [8.362, 2.306, 6.849], [1.156, 2.057, 12.729], [4.749, 7.971, 5.44], [0.517, 7.113, 5.979], [4.431, 6.442, 5.825], [9.234, 8.983, 9.986], [0.293, 8.938, 7.978], [9.786, 2.506, 10.481], [5.069, 9.499, 5.899], [2.845, 0.13, 12.298], [8.924, 3.044, 18.344], [1.374, 0.594, 16.789], [3.766, 9.041, 21.861], [4.883, 7.292, 22.15], [6.248, 0.289, 23.622], [4.0, 7.316, 15.884], [3.764, 5.546, 21.861], [4.881, 0.291, 22.147], [3.789, 3.609, 16.941], [10.108, 3.115, 14.58], [7.546, 9.035, 23.25], [3.766, 2.043, 21.859], [0.22, 7.294, 19.876], [9.016, 5.538, 21.861], [6.292, 2.035, 21.663], [8.69, 0.285, 23.672], [1.166, 5.195, 15.853], [0.741, 5.423, 19.299], [2.298, 9.039, 23.254], [3.779, 4.49, 18.626], [3.442, 3.793, 23.673], [4.886, 4.498, 14.686], [5.038, 7.171, 19.991], [8.69, 3.784, 23.671], [4.88, 3.794, 22.147], [8.695, 7.287, 23.678], [7.543, 2.034, 23.248], [6.269, 2.108, 19.56], [0.211, 2.06, 17.793], [5.158, 0.39, 19.95], [2.295, 2.042, 23.249], [4.296, 0.114, 18.013], [0.999, 3.792, 23.623], [9.017, 9.035, 21.861], [1.101, 9.046, 19.428], [8.178, 3.37, 16.54], [10.134, 7.287, 22.153], [10.13, 3.786, 22.148], [1.046, 9.03, 21.67], [7.546, 5.536, 23.25], [2.996, 8.943, 18.804], [4.196, 7.49, 17.9], [3.447, 7.294, 23.68], [1.149, 2.055, 19.611], [5.489, 9.034, 17.792], [0.528, 9.555, 17.581], [0.511, 0.668, 14.956], [6.294, 9.033, 21.666], [6.254, 7.287, 23.624], [2.92, 4.44, 15.305], [4.964, 3.733, 20.031], [6.249, 3.79, 23.622], [2.295, 5.542, 23.253], [7.853, 7.173, 19.346], [1.042, 2.035, 21.665], [10.189, 3.643, 20.013], [9.732, 4.642, 15.728], [6.293, 5.537, 21.665], [0.184, 0.263, 20.058], [1.043, 5.536, 21.668], [2.121, 3.84, 19.546], [3.174, 10.35, 16.248], [3.441, 0.293, 23.672], [9.015, 2.034, 21.858], [5.469, 1.754, 17.72], [1.004, 7.286, 23.628], [1.0, 0.291, 23.623], [2.528, 1.092, 18.548], [6.584, 5.841, 19.596], [5.332, 5.718, 17.923], [10.131, 0.286, 22.148], [2.455, 5.31, 13.456], [7.05, 9.179, 19.521], [6.006, 2.952, 15.826], [3.405, 8.927, 14.283], [7.381, 3.926, 19.285], [10.016, 5.104, 10.826], [6.098, 1.209, 14.692], [3.549, 4.364, 11.5], [9.808, 9.476, 13.988], [8.385, 7.865, 14.105], [9.947, 4.936, 17.823], [1.358, 7.873, 14.158], [8.0, 1.352, 19.015], [8.7, 0.543, 11.079], [5.811, 6.658, 14.574], [3.992, 2.294, 11.289], [2.549, 6.132, 18.48], [7.892, 0.037, 13.088]]}, "structure_after_r2SCAN": {"cell_angstrom": [10.5, 10.5, 29.0], "elements": "Si O O Si O O Si O O O O O O O O O O O Si Si O Si O O O O Si Si O O Si O O Si Si O Si O Si Si O O O O Si Si O O O O O O O Si Si O O O Si Si Si O O Si O O O Si O O O Si O Hf Hf O Hf O O O Hf O O Hf O O O O O O Hf Hf Hf O O O O Hf O Hf Hf O O Hf Hf O O Hf O Hf Hf O Hf O Hf O Hf O O O O O Hf O O Hf O O O Hf O O O O O O O O O O O Hf O Hf O Ca Dy Dy O Ca O Dy Ca O O O O Dy Ca O O O", "tags": "110110010111001001101111011001000100010100000111100100100011011010001010111222122112212221121211222211121221122221121111221122121121211221221112111111111111111111", "positions_angstrom": [[4.189, 0.606, 11.405], [3.257, 6.478, 9.986], [6.627, 9.704, 5.463], [1.408, 0.636, 11.746], [8.148, 6.086, 12.125], [6.718, 4.893, 7.657], [4.509, 2.993, 8.37], [5.862, 2.998, 9.281], [7.6, 8.615, 7.755], [5.486, 0.242, 12.251], [5.543, 5.554, 11.536], [7.115, 10.174, 9.907], [5.556, 5.339, 5.32], [1.045, 4.351, 5.981], [4.165, 10.132, 10.052], [8.348, 3.036, 8.32], [1.243, 9.675, 5.594], [7.651, 4.821, 10.107], [2.399, 7.472, 11.029], [0.204, 8.68, 6.37], [1.203, 6.54, 11.741], [6.373, -0.136, 13.575], [2.279, 2.432, 15.01], [1.489, 8.495, 10.164], [4.457, 6.346, 7.439], [5.698, 8.956, 14.101], [1.32, 6.322, 13.377], [7.862, 9.688, 6.54], [9.864, 2.401, 6.283], [1.55, 3.879, 10.681], [4.021, 10.445, 8.48], [7.293, 3.114, 5.872], [2.915, 6.08, 5.347], [0.836, 2.641, 9.912], [3.371, 5.82, 8.502], [4.822, 3.277, 6.791], [7.117, 3.914, 8.901], [0.117, 10.225, 11.995], [1.555, 5.878, 6.236], [6.938, 6.048, 10.975], [3.652, 4.265, 8.92], [3.831, 10.454, 5.359], [1.917, 5.953, 7.817], [3.85, 1.557, 8.569], [6.113, 4.17, 6.318], [0.924, 1.993, 14.238], [7.012, 7.418, 10.102], [8.072, 5.225, 14.722], [3.377, 7.874, 12.204], [1.891, 1.73, 6.212], [5.171, 9.845, 7.498], [1.531, 1.175, 10.211], [8.015, 0.734, 7.028], [0.844, 2.901, 6.717], [8.708, 6.268, 13.642], [9.223, 9.119, 5.862], [2.683, 10.059, 7.644], [0.941, 3.118, 8.33], [0.071, 8.147, 9.372], [7.644, 8.764, 9.398], [2.395, 0.167, 6.157], [10.162, 6.635, 9.339], [10.272, 5.686, 13.638], [8.362, 2.306, 6.849], [1.193, 1.968, 12.669], [4.749, 7.971, 5.44], [0.517, 7.113, 5.979], [4.431, 6.442, 5.825], [9.233, 8.961, 9.978], [0.293, 8.938, 7.978], [9.815, 2.474, 10.47], [5.069, 9.499, 5.899], [2.848, 0.034, 12.259], [9.13, 2.801, 18.223], [1.557, 0.374, 16.664], [4.033, 8.763, 21.728], [5.15, 7.015, 22.016], [6.515, 0.012, 23.489], [4.088, 7.126, 15.812], [4.031, 5.268, 21.728], [5.148, 0.014, 22.014], [3.944, 3.397, 16.8], [10.189, 2.945, 14.565], [7.814, 8.757, 23.117], [4.033, 1.766, 21.726], [0.446, 7.031, 19.753], [9.283, 5.261, 21.728], [6.559, 1.758, 21.53], [8.958, 0.008, 23.539], [1.285, 5.057, 15.728], [0.975, 5.16, 19.19], [2.565, 8.762, 23.121], [4.005, 4.227, 18.504], [3.709, 3.516, 23.54], [4.978, 4.398, 14.582], [5.279, 6.908, 19.862], [8.958, 3.506, 23.538], [5.148, 3.516, 22.014], [8.963, 7.01, 23.545], [7.81, 1.757, 23.115], [6.495, 1.842, 19.429], [0.405, 1.803, 17.679], [5.398, 0.117, 19.807], [2.562, 1.764, 23.116], [4.506, -0.103, 17.86], [1.266, 3.514, 23.49], [9.284, 8.757, 21.728], [1.31, 8.784, 19.284], [8.304, 3.223, 16.483], [10.402, 7.009, 22.02], [10.398, 3.509, 22.015], [1.313, 8.753, 21.537], [7.813, 5.258, 23.117], [3.212, 8.71, 18.692], [4.385, 7.249, 17.816], [3.714, 7.016, 23.547], [1.361, 1.795, 19.481], [5.673, 8.792, 17.633], [0.759, 9.301, 17.438], [0.631, 0.491, 14.859], [6.561, 8.756, 21.533], [6.521, 7.01, 23.49], [3.037, 4.288, 15.209], [5.199, 3.475, 19.899], [6.516, 3.512, 23.488], [2.562, 5.264, 23.12], [8.07, 6.898, 19.159], [1.309, 1.758, 21.532], [10.421, 3.372, 19.89], [9.831, 4.512, 15.657], [6.56, 5.259, 21.532], [0.41, -0.013, 19.929], [1.311, 5.258, 21.534], [2.347, 3.567, 19.4], [3.36, 10.171, 16.118], [3.708, 0.015, 23.539], [9.282, 1.757, 21.724], [5.638, 1.571, 17.61], [1.271, 7.009, 23.496], [1.267, 0.014, 23.49], [2.736, 0.844, 18.422], [6.814, 5.568, 19.447], [5.549, 5.466, 17.777], [10.398, 0.008, 22.015], [2.502, 5.168, 13.373], [7.231, 8.904, 19.349], [6.137, 2.856, 15.728], [3.474, 8.75, 14.246], [7.626, 3.66, 19.234], [10.04, 5.05, 10.754], [6.205, 1.074, 14.652], [3.596, 4.29, 11.471], [9.84, 9.34, 13.915], [8.445, 7.703, 14.203], [10.163, 4.686, 17.728], [1.419, 7.714, 14.162], [8.209, 1.093, 18.845], [8.721, 0.518, 11.058], [5.95, 6.566, 14.577], [4.038, 2.209, 11.31], [2.772, 5.871, 18.386], [7.929, -0.131, 13.03]]}, "notes_on_the_results": {"known_limit": "Where our DFT code holds a lanthanide's 4f shell in the core, it uses pslibrary's PAW files with an added f projector. That projector was set by agreement with VASP, so a repeat in VASP isn't wholly independent. "}, "run_times": ["melt and quench of 2 cells with the learned potential PET-MAD, 64 runs (162 atoms): 2,986 to 5,353 s each on 4 vCPUs (AMD EPYC, Intel Xeon).", "r²SCAN relaxation in our DFT code, 128 runs (162 atoms): 137 to 1,012 s each on 16 vCPUs (AMD EPYC, Intel Xeon).", "HSE06 single point in our DFT code, 4 runs (162 atoms): 480 to 729 s each on 16 vCPUs (AMD EPYC)."]}